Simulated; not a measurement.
{"formula": "La3AgAl2", "space_group": "P4/mmm", "property": "relaxed structure and formation energy", "method": {"name": "r²SCAN", "program": "dft", "known_error": "On alloys and other crystals with few anions or none in our tests, it missed measured formation enthalpies by 0.05 eV per atom and volumes by 1.5% on average. Its competing phases and elements may have used any of our builds. Put on one zero, their energies agreed within 0.13 meV per atom in nine of ten, but about one magnetic run in fifty ended in another state."}, "notes": ["The hull is built from a list of measured and predicted phases of these elements, in the same method. Most of those were relaxed by a learned potential and then loosely by DFT, which in a few left the potential's cell as it was.", "In our tests the cohesive energies of 22 transition metals missed by 0.4 eV per atom on average, and a compound carries its elements' errors in proportion.", "The states at the Fermi level are averaged over about 0.1 eV.", "A label such as La1 counts that element's sites, in the structure's order.", "The formation energy is relative to double hcp La, fcc Ag and fcc Al.", "Our list of phases has no other structure of this formula, so none was compared."], "structure": {"cell": {"a": 3.694, "c": 12.163}, "sites": [["La", "1a", 0, 0, 0], ["La", "2g", 0, 0, 0.3305], ["Ag", "1d", 0.5, 0.5, 0.5], ["Al", "2h", 0.5, 0.5, 0.1709]], "relaxed_in": "r²SCAN", "before_relaxation": {"source": "a calculated one from the Alexandria database", "space_group": "P4/mmm", "cell": {"a": 3.754, "c": 11.748}, "sites": [["La", "1a", 0, 0, 0], ["La", "2g", 0, 0, 0.3263], ["Ag", "1d", 0.5, 0.5, 0.5], ["Al", "2h", 0.5, 0.5, 0.1669]]}}, "values": {"formation_energy_eV_per_atom": -0.344, "energy_above_hull_meV_per_atom": 56, "cohesive_energy_eV_per_atom": 3.98, "band_gap_eV": 0.0, "states_at_fermi_level_per_eV_per_atom": 0.56, "unenhanced_sommerfeld_coefficient_mJ_per_K2_per_mol_of_atoms": 1.32, "density_g_per_cm3": 5.79, "volume_Å3_per_atom": 27.66, "magnetic_order": "none", "dimensions_of_bonding": 3, "is_polar": false, "nearest_neighbours_Å": {"La–Al": 3.25, "La–Ag": 3.33}, "neighbours": {"La1": "8 Al at 3.34 Å and 6 La (4 at 3.69 and 2 at 4.02 Å)", "La2": "4 Al at 3.25 Å, 4 Ag at 3.33 Å and 6 La (4 at 3.69, 1 at 4.02 and 1 at 4.12 Å)", "Ag": "8 La at 3.33 Å and 4 Ag at 3.69 Å", "Al": "8 La (4 at 3.25 and 4 at 3.34 Å)"}, "shortest_distances_of_other_pairs_Å": {"Al–Al": 3.69}, "lowest_mixture_of_other_formulas": [{"formula": "LaAl", "space_group": "Cmcm", "share_of_atoms": 0.667, "formation_energy_eV_per_atom": -0.466, "structure_is_from": "the Materials Project"}, {"formula": "LaAg", "space_group": "Pnma", "share_of_atoms": 0.333, "formation_energy_eV_per_atom": -0.268, "structure_is_by_analogy": true}], "energy_above_that_mixture_meV_per_atom": 56}, "notes_on_the_results": {"notes": ["DFT reaches this structure both by itself and after a learned potential has taken the relaxation's first steps. No distortion of lower symmetry was looked for, except any that an order of spins or orbitals brings, so the crystal may be unstable against one.", "No lower state came from starting with parallel or opposed spins."]}, "run_times": {"relaxation_and_ground_state": ["The learned potential PET-MAD, first guess at the structure, which DFT may not use (6 atoms): 13 s on 4 vCPUs (AMD EPYC).", "r²SCAN single point, 13 runs: from 6 s (6 atoms, 200 k-points, light settings) to 22 s (12 atoms, 98 k-points, spin-polarised, light settings) on 4 vCPUs (AMD EPYC), summing to 2.7 min.", "r²SCAN single point (12 atoms, 128 k-points, spin-polarised, light settings): 15 s on 16 vCPUs (AMD EPYC).", "r²SCAN relaxation, 2 runs (6 atoms, 256 k-points, spin-polarised, 6 steps): 13 to 14 s each on 16 vCPUs (AMD EPYC).", "r²SCAN relaxation, 2 runs (6 atoms): 10 s (256 k-points, 2 steps) and 12 s (100 k-points, 5 steps) on 4 vCPUs (AMD EPYC).", "r²SCAN single point with band energies (6 atoms, 256 k-points, bands at 149 k-points): 16 s on 4 vCPUs (AMD EPYC).", "Together these used 25 vCPU-minutes."]}}